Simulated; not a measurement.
{"formula": "YCo(CN)6", "space_group": "P6_3/mmc", "property": "shifts of the vibrations at Γ with pressure", "method": {"name": "harmonic modes at Γ, from force constants by perturbation theory in r²SCAN, in cells with 2% less and more volume, with the shape and atoms relaxed", "program": "The DFT code, with our own scripts for the modes and their slopes", "known_error": "In our tests on 14 insulators without moments, half of 62 measured slopes, all under 10 cm⁻¹ per GPa, were met within 0.4, and nine in ten within 1.1."}, "notes": ["A Grüneisen parameter is −d ln ν/d ln V, and a slope is that times the frequency over the bulk modulus, both at zero pressure and 0 K.", "Under 50 cm⁻¹ neither a Grüneisen parameter nor a slope counts as a value, since a small error in the forces can change them much.", "In our tests, two codes' Grüneisen parameters differed by up to 0.15 for lines above 170 cm⁻¹, and mostly by up to 0.4 for those from 90 to 150, and none under 90 was compared. For a line near 90 cm⁻¹ that pressure softens fast, they were −5.9 and −4.4.", "Polar modes are taken at their transverse frequencies.", "The remaining notes are on the crystal's structure and ground state.", "The gap in r²SCAN is typically 20 to 30% too narrow, by our tests.", "r²SCAN puts the magnetic metals Cr, Fe and Co too low in energy beside many of their compounds, so this crystal's energy above the hull may be too high."], "caution": "Some of these results are doubtful; see the notes after them.", "structure": {"cell": {"a": 7.413, "c": 13.001}, "sites": [["Y", "2c", "1/3", "2/3", 0.25], ["Co", "2a", 0, 0, 0], ["C", "12k", 0.1183, 0.2366, 0.0833], ["N", "12k", 0.191, 0.382, 0.136]], "relaxed_in": "r²SCAN", "starting_structure": "a calculated one from the Materials Cloud three-dimensional crystals database, as copied in the data set Massive Atomic Diversity"}, "values": {"highest_mode_slope_cm-1_per_GPa": 13.3, "highest_mode_gruneisen_parameter": 0.32, "least_gruneisen_parameter_of_modes_from_50_cm-1": -21.2, "modes": [{"frequency_cm-1": 34, "symmetry": "B2g", "allowed_in": "neither Raman nor infrared", "gruneisen_parameter": null, "slope_cm-1_per_GPa": null, "kinetic_energy_and_motion": "N 73%, C 27%; shifts CN groups"}, {"frequency_cm-1": 51, "symmetry": "A2g", "allowed_in": "neither Raman nor infrared", "gruneisen_parameter": -21.2, "slope_cm-1_per_GPa": -19.6, "kinetic_energy_and_motion": "N 72%, C 28%; shifts CN groups"}, {"frequency_cm-1": 54, "symmetry": "E1g", "allowed_in": "Raman", "gruneisen_parameter": -16.8, "slope_cm-1_per_GPa": -16.5, "kinetic_energy_and_motion": "N 72%, C 28%; shifts CN groups"}, {"frequency_cm-1": 86, "symmetry": "E2u", "allowed_in": "neither Raman nor infrared", "gruneisen_parameter": -2.6, "slope_cm-1_per_GPa": -4.1, "kinetic_energy_and_motion": "N 62%, C 25%; shifts CN groups"}, {"frequency_cm-1": 96, "symmetry": "A1u", "allowed_in": "neither Raman nor infrared", "gruneisen_parameter": -6.6, "slope_cm-1_per_GPa": -11.4, "kinetic_energy_and_motion": "N 87%; shifts CN groups"}, {"frequency_cm-1": 104, "symmetry": "B1u", "allowed_in": "neither Raman nor infrared", "gruneisen_parameter": -6.2, "slope_cm-1_per_GPa": -11.6, "kinetic_energy_and_motion": "N 86%; shifts CN groups"}, {"frequency_cm-1": 108, "symmetry": "E2g", "allowed_in": "Raman", "gruneisen_parameter": -1.2, "slope_cm-1_per_GPa": -2.4, "kinetic_energy_and_motion": "N 58%, C 23%, Y 19%; shifts CN groups"}, {"frequency_cm-1": 136, "symmetry": "E2u", "allowed_in": "neither Raman nor infrared", "gruneisen_parameter": -2.0, "slope_cm-1_per_GPa": -5.0, "kinetic_energy_and_motion": "N 80%, C 16%; shifts CN groups"}, {"frequency_cm-1": 139, "symmetry": "B1g", "allowed_in": "neither Raman nor infrared", "gruneisen_parameter": 0.4, "slope_cm-1_per_GPa": 0.9, "kinetic_energy_and_motion": "N 59%, Y 33%; shifts CN groups"}, {"frequency_cm-1": 156, "symmetry": "E1g", "allowed_in": "Raman", "gruneisen_parameter": -1.7, "slope_cm-1_per_GPa": -4.8, "kinetic_energy_and_motion": "N 89%; shifts CN groups"}, {"frequency_cm-1": 171, "symmetry": "B2u", "allowed_in": "neither Raman nor infrared", "gruneisen_parameter": 1.4, "slope_cm-1_per_GPa": 4.3, "kinetic_energy_and_motion": "Co 40%, C 37%, N 23%; shifts CN groups"}, {"frequency_cm-1": 175, "symmetry": "E2g", "allowed_in": "Raman", "gruneisen_parameter": -0.38, "slope_cm-1_per_GPa": -1.2, "kinetic_energy_and_motion": "Y 50%, N 33%, C 17%"}, {"frequency_cm-1": 182, "symmetry": "E1u", "allowed_in": "infrared", "gruneisen_parameter": -1.13, "slope_cm-1_per_GPa": -3.7, "kinetic_energy_and_motion": "N 81%; shifts CN groups"}, {"frequency_cm-1": 194, "symmetry": "E2u", "allowed_in": "neither Raman nor infrared", "gruneisen_parameter": -0.55, "slope_cm-1_per_GPa": -1.9, "kinetic_energy_and_motion": "N 49%, Co 38%"}, {"frequency_cm-1": 194, "symmetry": "A2u", "allowed_in": "infrared", "gruneisen_parameter": -1.28, "slope_cm-1_per_GPa": -4.5, "kinetic_energy_and_motion": "N 73%, Y 16%; shifts CN groups"}, {"frequency_cm-1": 198, "symmetry": "E1u", "allowed_in": "infrared", "gruneisen_parameter": -1.39, "slope_cm-1_per_GPa": -5.0, "kinetic_energy_and_motion": "N 64%, Y 26%; shifts CN groups"}, {"frequency_cm-1": 200, "symmetry": "E2g", "allowed_in": "Raman", "gruneisen_parameter": -0.44, "slope_cm-1_per_GPa": -1.6, "kinetic_energy_and_motion": "N 65%, Y 25%; shifts CN groups"}, {"frequency_cm-1": 228, "symmetry": "A1g", "allowed_in": "Raman", "gruneisen_parameter": -0.42, "slope_cm-1_per_GPa": -1.8, "kinetic_energy_and_motion": "N 86%; shifts CN groups"}, {"frequency_cm-1": 229, "symmetry": "E1u", "allowed_in": "infrared", "gruneisen_parameter": 1.18, "slope_cm-1_per_GPa": 4.9, "kinetic_energy_and_motion": "Y 39%, Co 32%, N 16%"}, {"frequency_cm-1": 230, "symmetry": "A2u", "allowed_in": "infrared", "gruneisen_parameter": 2.17, "slope_cm-1_per_GPa": 9.1, "kinetic_energy_and_motion": "Y 50%, Co 32%"}, {"frequency_cm-1": 234, "symmetry": "B1g", "allowed_in": "neither Raman nor infrared", "gruneisen_parameter": 0.42, "slope_cm-1_per_GPa": 1.8, "kinetic_energy_and_motion": "Y 58%, N 34%"}, {"frequency_cm-1": 244, "symmetry": "B2u", "allowed_in": "neither Raman nor infrared", "gruneisen_parameter": -0.37, "slope_cm-1_per_GPa": -1.6, "kinetic_energy_and_motion": "N 78%, Co 17%"}, {"frequency_cm-1": 351, "symmetry": "B2g", "allowed_in": "neither Raman nor infrared", "gruneisen_parameter": -1.15, "slope_cm-1_per_GPa": -7.3, "kinetic_energy_and_motion": "C 73%, N 27%; turns CN groups"}, {"frequency_cm-1": 352, "symmetry": "A2g", "allowed_in": "neither Raman nor infrared", "gruneisen_parameter": -1.16, "slope_cm-1_per_GPa": -7.4, "kinetic_energy_and_motion": "C 72%, N 28%; turns CN groups"}, {"frequency_cm-1": 353, "symmetry": "E1g", "allowed_in": "Raman", "gruneisen_parameter": -1.09, "slope_cm-1_per_GPa": -7.0, "kinetic_energy_and_motion": "C 72%, N 28%; turns CN groups"}, {"frequency_cm-1": 362, "symmetry": "E2g", "allowed_in": "Raman", "gruneisen_parameter": -1.06, "slope_cm-1_per_GPa": -7.0, "kinetic_energy_and_motion": "C 64%, N 35%; turns CN groups"}, {"frequency_cm-1": 466, "symmetry": "A1u", "allowed_in": "neither Raman nor infrared", "gruneisen_parameter": -0.37, "slope_cm-1_per_GPa": -3.1, "kinetic_energy_and_motion": "C 87%; turns CN groups"}, {"frequency_cm-1": 467, "symmetry": "E2u", "allowed_in": "neither Raman nor infrared", "gruneisen_parameter": -0.34, "slope_cm-1_per_GPa": -2.9, "kinetic_energy_and_motion": "C 85%; turns CN groups"}, {"frequency_cm-1": 467, "symmetry": "B1u", "allowed_in": "neither Raman nor infrared", "gruneisen_parameter": -0.37, "slope_cm-1_per_GPa": -3.1, "kinetic_energy_and_motion": "C 86%; turns CN groups"}, {"frequency_cm-1": 470, "symmetry": "E1u", "allowed_in": "infrared", "gruneisen_parameter": -0.32, "slope_cm-1_per_GPa": -2.7, "kinetic_energy_and_motion": "C 83%, N 17%; turns CN groups"}, {"frequency_cm-1": 477, "symmetry": "E2u", "allowed_in": "neither Raman nor infrared", "gruneisen_parameter": 1.18, "slope_cm-1_per_GPa": 10.2, "kinetic_energy_and_motion": "C 61%, N 37%; shifts CN groups"}, {"frequency_cm-1": 483, "symmetry": "A2u", "allowed_in": "infrared", "gruneisen_parameter": 1.3, "slope_cm-1_per_GPa": 11.4, "kinetic_energy_and_motion": "C 60%, N 34%; shifts CN groups"}, {"frequency_cm-1": 486, "symmetry": "E1u", "allowed_in": "infrared", "gruneisen_parameter": 1.18, "slope_cm-1_per_GPa": 10.4, "kinetic_energy_and_motion": "C 59%, N 35%; shifts CN groups"}, {"frequency_cm-1": 502, "symmetry": "B2u", "allowed_in": "neither Raman nor infrared", "gruneisen_parameter": 1.1, "slope_cm-1_per_GPa": 10.1, "kinetic_energy_and_motion": "C 60%, N 39%; shifts CN groups"}, {"frequency_cm-1": 507, "symmetry": "E1g", "allowed_in": "Raman", "gruneisen_parameter": 1.84, "slope_cm-1_per_GPa": 16.9, "kinetic_energy_and_motion": "N 56%, C 44%; shifts CN groups"}, {"frequency_cm-1": 510, "symmetry": "B1g", "allowed_in": "neither Raman nor infrared", "gruneisen_parameter": 0.1, "slope_cm-1_per_GPa": 0.9, "kinetic_energy_and_motion": "C 84%, N 16%; turns CN groups"}, {"frequency_cm-1": 511, "symmetry": "E1g", "allowed_in": "Raman", "gruneisen_parameter": -0.09, "slope_cm-1_per_GPa": -0.8, "kinetic_energy_and_motion": "C 89%; turns CN groups"}, {"frequency_cm-1": 512, "symmetry": "E2g", "allowed_in": "Raman", "gruneisen_parameter": 0.17, "slope_cm-1_per_GPa": 1.6, "kinetic_energy_and_motion": "C 82%, N 18%; turns CN groups"}, {"frequency_cm-1": 514, "symmetry": "A1g", "allowed_in": "Raman", "gruneisen_parameter": -0.05, "slope_cm-1_per_GPa": -0.5, "kinetic_energy_and_motion": "C 86%; turns CN groups"}, {"frequency_cm-1": 519, "symmetry": "E2g", "allowed_in": "Raman", "gruneisen_parameter": 1.62, "slope_cm-1_per_GPa": 15.3, "kinetic_energy_and_motion": "C 48%, N 48%; shifts CN groups"}, {"frequency_cm-1": 528, "symmetry": "A1g", "allowed_in": "Raman", "gruneisen_parameter": 1.73, "slope_cm-1_per_GPa": 16.6, "kinetic_energy_and_motion": "N 55%, C 45%; shifts CN groups"}, {"frequency_cm-1": 529, "symmetry": "B1g", "allowed_in": "neither Raman nor infrared", "gruneisen_parameter": 1.75, "slope_cm-1_per_GPa": 16.8, "kinetic_energy_and_motion": "N 47%, C 45%; shifts CN groups"}, {"frequency_cm-1": 602, "symmetry": "E2u", "allowed_in": "neither Raman nor infrared", "gruneisen_parameter": 0.76, "slope_cm-1_per_GPa": 8.3, "kinetic_energy_and_motion": "C 45%, Co 42%"}, {"frequency_cm-1": 603, "symmetry": "A2u", "allowed_in": "infrared", "gruneisen_parameter": 0.82, "slope_cm-1_per_GPa": 8.9, "kinetic_energy_and_motion": "C 43%, Co 43%"}, {"frequency_cm-1": 604, "symmetry": "E1u", "allowed_in": "infrared", "gruneisen_parameter": 0.8, "slope_cm-1_per_GPa": 8.8, "kinetic_energy_and_motion": "C 44%, Co 42%"}, {"frequency_cm-1": 606, "symmetry": "B2u", "allowed_in": "neither Raman nor infrared", "gruneisen_parameter": 0.78, "slope_cm-1_per_GPa": 8.6, "kinetic_energy_and_motion": "C 44%, Co 42%"}, {"frequency_cm-1": 2210, "symmetry": "E2u", "allowed_in": "neither Raman nor infrared", "gruneisen_parameter": 0.29, "slope_cm-1_per_GPa": 11.5, "kinetic_energy_and_motion": "C 55%, N 45%; stretches C–N"}, {"frequency_cm-1": 2212, "symmetry": "A2u", "allowed_in": "infrared", "gruneisen_parameter": 0.29, "slope_cm-1_per_GPa": 11.5, "kinetic_energy_and_motion": "C 55%, N 45%; stretches C–N"}, {"frequency_cm-1": 2213, "symmetry": "E1u", "allowed_in": "infrared", "gruneisen_parameter": 0.29, "slope_cm-1_per_GPa": 11.5, "kinetic_energy_and_motion": "C 55%, N 45%; stretches C–N"}, {"frequency_cm-1": 2218, "symmetry": "E1g", "allowed_in": "Raman", "gruneisen_parameter": 0.3, "slope_cm-1_per_GPa": 11.9, "kinetic_energy_and_motion": "C 56%, N 44%; stretches C–N"}, {"frequency_cm-1": 2221, "symmetry": "E2g", "allowed_in": "Raman", "gruneisen_parameter": 0.29, "slope_cm-1_per_GPa": 11.9, "kinetic_energy_and_motion": "C 56%, N 44%; stretches C–N"}, {"frequency_cm-1": 2233, "symmetry": "B2u", "allowed_in": "neither Raman nor infrared", "gruneisen_parameter": 0.3, "slope_cm-1_per_GPa": 12.2, "kinetic_energy_and_motion": "C 54%, N 46%; stretches C–N"}, {"frequency_cm-1": 2264, "symmetry": "B1g", "allowed_in": "neither Raman nor infrared", "gruneisen_parameter": 0.32, "slope_cm-1_per_GPa": 13.3, "kinetic_energy_and_motion": "C 56%, N 44%; stretches C–N"}, {"frequency_cm-1": 2265, "symmetry": "A1g", "allowed_in": "Raman", "gruneisen_parameter": 0.32, "slope_cm-1_per_GPa": 13.3, "kinetic_energy_and_motion": "C 56%, N 44%; stretches C–N"}], "bulk_modulus_GPa": 55, "percent_change_of_axes_for_1_percent_of_volume": {"a": 0.5, "c": -0.01}}, "ground_state": {"method": "r²SCAN", "program": "dft", "energy_above_hull_meV_per_atom": 235, "magnetic_order": "none"}, "notes_on_the_results": {"notes": ["The line at 34 cm⁻¹ would turn imaginary within the range of volume, so its slope holds only close to the relaxed crystal.", "A separate calculation of its harmonic spectrum, by frozen waves, found no imaginary mode at its own wavevectors."]}, "run_times": {"this_property": ["r²SCAN relaxation in a fixed cell, 7 runs (28 atoms, 75 k-points): from 8 s (1 step) to 18 s (3 steps) on 16 vCPUs (AMD EPYC), summing to 97 s.", "r²SCAN DFPT Γ-point phonons with their ground state, 3 runs (28 atoms, 18 k-points): 65 s to 1.7 min each on 16 vCPUs (Intel Xeon), summing to 4.1 min.", "Together these used 91 vCPU-minutes."]}}